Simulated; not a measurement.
{"formula": "Nd2Zn3Ge6", "space_group": "Cmcm", "property": "optical response and colour of a metal", "method": {"name": "r²SCAN", "program": "our DFT code", "known_error": "In our tests on 21 metals, its reflectance near 633 nm missed the measured one by 4 percentage points in the median, but by 19 to 28 in copper, TiN and AuAl₂, and in an earlier test by 38 in VN."}, "notes": ["The spectrum is that of independent particles, without local fields or spin–orbit coupling. The free electrons' damping isn't calculated, but taken as 0.1 eV. The transitions between bands are smeared by 0.1 eV, and their lifetimes, which would smooth peaks and dips, are left out.", "A reflectance is a flat surface's at normal incidence, and the colour is that of its mirror reflection in daylight. They and ε are means over polarisations. The film is free-standing and has that mean ε, and the sunlight is AM1.5G. The sphere is far smaller than the wavelength, and a value for a range is a mean over photon energy.", "The 4f electrons of Nd are held in the core, so every transition from or to them is missing.", "The lowest plasmon is taken as the first energy at which ε₁ rises through zero with an ε₂ under 2, or under 5 if that zero is sharp. The strongest peak of energy loss can lie far higher. Over 8 eV ε₁ often grazes zero, so the plasmon can be many eV wide, and another zero could have counted. Its energy hasn't been tested against measurement.", "The remaining notes are on the crystal's structure and ground state.", "Nd is calculated as trivalent, with its 4f electrons held in the core, so their moment and levels are left out. Its PAW file is pslibrary's, regenerated with an added f projector that was set by agreement with VASP."], "values": {"unscreened_plasma_energy_of_free_electrons_eV": 2.93, "least_unscreened_plasma_energy_over_polarisations_eV": 1.68, "polarisation_of_plasmon_and_onset": "along c", "lowest_plasmon_eV": 15.15, "interband_onset_eV": null, "reflectance_percent": {"450 nm": 58, "550 nm": 55, "633 nm": 54, "650 nm": 55}, "permittivity_at_633_nm": {"ε1": 8.9, "ε2": 25}, "interband_ε2": {"0.5 eV": 43, "0.75 eV": 23, "1 eV": 24, "1.25 eV": 27, "1.5 eV": 29, "2 eV": 25, "3 eV": 23, "5 eV": 8.9}, "colour_CIELAB": {"L*": 79, "a*": 0, "b*": -3, "C*": 3}, "sunlight_absorbed_by_an_opaque_piece_percent": 44, "daylight_through_a_10_nm_film_percent": 16, "width_of_hyperbolic_range_eV": 0.0, "absorption_of_a_small_sphere_in_water_um2_per_um3": {"400 to 700 nm": 9.0, "700 to 1350 nm": 3.5}, "mean_interband_ε2_from_800_to_2500_nm": 27}, "structure": {"cell": {"a": 5.922, "b": 24.724, "c": 5.914}, "sites": [["Nd", "4c", 0, 0.1067, 0.25], ["Nd", "4c", 0, 0.3936, 0.25], ["Zn", "4c", 0, 0.6601, 0.25], ["Zn", "8e", 0.237, 0, 0], ["Ge", "4c", 0, 0.5585, 0.25], ["Ge", "4c", 0, 0.9327, 0.25], ["Ge", "16h", 0.2148, 0.2014, 0.5349]], "relaxed_in": "r²SCAN", "starting_structure": "a measured one from the Crystallography Open Database"}, "ground_state": {"method": "r²SCAN", "program": "our DFT code", "energy_above_hull_meV_per_atom": 6, "magnetic_order_without_4f_moments": "none"}, "notes_on_the_results": {"notes": ["The free electrons' plasma energy is 2.93 eV (3.3 along a, 1.7 along b and 3.5 along c). The plasmon is given for light polarised along c, where the crystal conducts best. That polarisation's ε₁ first rises through zero at 0.79 eV, but with an ε₂ of 23 that is too damped to count as a plasmon. The lowest zero that is sharp, or has little loss, is the plasmon at 15.15 eV.", "Up to 8 eV, the mean ε₂ of the transitions between bands has a local peak of 29 at 1.4 eV. For light polarised along c, the ε₂ of the transitions between bands is already over 1 at 0.3 eV, the lowest energy that is looked at, so no onset is given. A clear window, in which it stays under 1 just above the plasmon, is looked for only where the plasmon lies under 5 eV.", "At 633 nm, depending on the polarisation, it reflects 57% along a, 51% along b and 55% along c, a contrast of 6 points.", "The absorption of a small sphere of it in water has no strong, clear peak between 0.5 and 5 eV, but rises to 54 μm² per μm³ by 5 eV. The sphere's plasmon needs ε₁ near −3.5 and a small ε₂.", "From 0.3 eV, the lowest energy that is looked at, to 0.79 eV, ε₁ is negative for one polarisation and positive for another, and that is the widest of several such stretches. But to count as hyperbolic it has to be larger in size than ε₂ in both, and no such range is 0.05 eV wide. Within that stretch it comes nearest at 0.68 eV, where ε is −12 + 29i along a, 13 + 28i along b and −15 + 29i along c."]}, "run_times": {"this_property": ["Our DFT code, r²SCAN single point with independent-particle optics (22 atoms, 144 k-points, 72-point k-mesh for the optics, 288 bands, k·p interpolation between the k-points): 1.8 min on 16 vCPUs (AMD EPYC)."]}}